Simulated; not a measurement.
{"formula": "Na2UN3", "space_group": "C2/m", "property": "relaxed structure and formation energy", "method": {"name": "r²SCAN", "program": "dft", "known_error": "On compounds of Pa to Cm in our tests, with or without rVV10, it missed over 50 measured formation enthalpies by 0.07 to 0.08 eV per atom and 147 volumes by 2.2% on average. Its competing phases and elements may have used any of our builds. Put on one zero, their energies agreed within 0.13 meV per atom in nine of ten, but about one magnetic run in fifty ended in another state."}, "notes": ["A learned potential took the relaxation's first steps, and DFT finished it. No distortion of lower symmetry was looked for, except any that an order of spins or orbitals brings, so the crystal may be unstable against one.", "The values with spin–orbit coupling rest on a further run, with no atom moved. All the others leave it out. With Pa to Cm we haven't tested the coupling's effect on the formation energy against measurement, and it can differ much between functionals and between programs.", "The hull is built from a list of measured and predicted phases of these elements, in the same method. Most of those were relaxed by a learned potential and then loosely by DFT, which in a few left the potential's cell as it was.", "In our tests the cohesive energies of Th to Cm missed by up to 1 eV per atom.", "A label such as Na1 counts that element's sites, in the structure's order.", "The formation energy is relative to bcc Na, α-U and N₂ molecules.", "Our list of phases has no other structure of this formula, so none was compared.", "In our tests against measurement, r²SCAN bound U₂N₃ too strongly, by 0.12 to 0.15 eV per atom, though it had UN's formation energy right.", "Uranium has no stable isotope, so this crystal is radioactive.", "Its two gaps alone don't show whether spin–orbit coupling has inverted the bands.", "With spin–orbit coupling a gap in r²SCAN is usually too narrow, unless the bands are inverted, so it needn't be nearer the real one than the gap without."], "caution": "Some of these results are doubtful; see the notes after them.", "values": {"formation_energy_eV_per_atom": -0.822, "energy_above_hull_meV_per_atom": 63, "cohesive_energy_eV_per_atom": 4.49, "band_gap_eV": 0.38, "gap_is_direct": false, "least_direct_gap_eV": 0.47, "density_g_per_cm3": 6.22, "volume_Å3_per_atom": 14.51, "magnetic_order": "none", "formation_energy_with_spin_orbit_eV_per_atom": -0.866, "band_gap_with_spin_orbit_eV": 0.25, "least_direct_gap_with_spin_orbit_eV": 0.25, "dimensions_of_bonding": 3, "is_polar": false, "nearest_neighbours_Å": {"U–N": 1.94, "Na–N": 2.36}, "neighbours": {"Na1": "6 N (2 at 2.37 and 4 at 2.67 Å, the nearest two 180° apart)", "Na2": "6 N (2 at 2.36 and 4 at 2.63 Å) [NaN₆ octahedron, uneven bonds, angles 75 to 105°]", "Na3": "6 N (2 at 2.49, 2 at 2.74 and 2 at 2.75 Å) [NaN₆ octahedron, uneven bonds, angles 76 to 103°]", "U": "6 N (2 at 1.94, 2 at 2.17 and 2 at 2.44 Å, the nearest two 165° apart), 8 Na at 3.35 to 3.52 Å and 3 U (1 at 3.42 and 2 at 3.47 Å) [UN₆ octahedron, uneven bonds, angles 76 to 97°]", "N1": "2 U at 2.17 Å and 4 Na (1 at 2.36, 1 at 2.37 and 2 at 2.74 Å)", "N2": "2 U at 1.94 and 2.44 Å and 4 Na at 2.49 to 2.75 Å"}, "shortest_distances_of_other_pairs_Å": {"Na–Na": 3.35}, "lowest_mixture_of_other_formulas": [{"formula": "NaUN2", "space_group": "R-3m", "share_of_atoms": 0.667, "formation_energy_eV_per_atom": -1.274, "structure_is_from": "Alexandria"}, {"formula": "NaN2", "space_group": "P4/mmm", "share_of_atoms": 0.25, "formation_energy_eV_per_atom": -0.142, "structure_is_from": "OQMD"}, {"formula": "Na", "share_of_atoms": 0.083}], "energy_above_that_mixture_meV_per_atom": 63}, "structure": {"cell": {"a": 5.761, "b": 10.72, "c": 5.88, "beta": 106.41}, "sites": [["Na", "2a", 0, 0, 0], ["Na", "2d", 0, 0.5, 0.5], ["Na", "4g", 0, 0.3405, 0], ["U", "4h", 0, 0.1595, 0.5], ["N", "4i", 0.1918, 0, 0.6927], ["N", "8j", 0.2098, 0.1823, 0.2975]], "relaxed_in": "r²SCAN", "before_relaxation": {"source": "a calculated one from the Alexandria database", "space_group": "C2/m", "cell": {"a": 5.817, "b": 10.744, "c": 5.977, "beta": 106.98}, "sites": [["Na", "2a", 0, 0, 0], ["Na", "2d", 0, 0.5, 0.5], ["Na", "4g", 0, 0.3397, 0], ["U", "4h", 0, 0.16, 0.5], ["N", "4i", 0.1892, 0, 0.6922], ["N", "8j", 0.2114, 0.1841, 0.2996]]}}, "notes_on_the_results": {"notes": ["With a gap as narrow as this crystal's, r²SCAN can put the wrong valley lowest, as it does in Ge.", "Through their 6 N, Na1 and Na3 each share edges with 8 Na and 4 U, and corners with 2 Na (Na–N–Na 160 to 161°) and 4 U. Through its 6 N, Na2 shares edges with 6 Na and 6 U, and corners with 6 Na (Na–N–Na 160 to 161°). Through its 6 N, U shares edges with 9 Na and 3 U, and corners with 6 Na.", "No lower state came from starting with parallel or opposed spins.", "The band gap is indirect, from the zone-boundary point k = (0, 0, 0.5) to Γ. The least direct gap lies at a point near k = (0.03, 0, −0.22). Here k is in the reciprocal axes of the conventional cell.", "In r²SCAN, a gap as narrow as this crystal's is often half the real one, or less."]}, "run_times": {"relaxation_and_ground_state": ["The learned potential PET-OMat, first guess at the structure, which DFT may not use (12 atoms): 7 s on 4 vCPUs (AMD EPYC).", "r²SCAN single point, 8 runs (12 atoms): from 6 s (80 k-points) to 30 s (240 k-points) on 4 vCPUs (Intel Xeon), summing to 1.9 min.", "r²SCAN single point, 8 runs: from 4 s to 15 s (both of those: 24 atoms, 40 k-points, spin-polarised, light settings) on 16 vCPUs, summing to 64 s.", "r²SCAN relaxation (12 atoms, 5×5×5 k-mesh, 9 steps): 25 s on 16 vCPUs (Intel Xeon).", "r²SCAN single point with band energies (12 atoms, 135 k-points, bands at 231 k-points): 6 s on 16 vCPUs (AMD EPYC).", "r²SCAN single point with band energies, 2 runs (12 atoms, 135 k-points): 11 s (bands at 21 k-points) and 11 s (bands at 15 k-points) on 4 vCPUs (Intel Xeon).", "r²SCAN+SOC single point with band energies, 2 runs (12 atoms, 80 k-points): 6 s (with a search for the band edges over many further k-points) and 7 s (bands at 13 k-points) on 16 vCPUs.", "Together these used 38 vCPU-minutes."]}}